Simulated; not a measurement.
{"formula": "Mg3IrPd2Ga3", "space_group": "P-62m", "property": "electric field gradients and quadrupole couplings", "method": {"name": "r²SCAN", "program": "dft", "known_error": "These runs use's own PAW data, which differ from the ground state's."}, "notes": ["The gradients are for atoms at rest. Vzz is the tensor's principal value of largest size. A coupling is the size of eQVzz/h, for the isotope's tabulated quadrupole moment Q (Stone, IAEA, INDC(NDS)-0833, 2021).", "Spin–orbit coupling is left out, which can move the gradients at and beside Ir. In our tests it moved some heavy elements' by next to nothing, and Bi's in Bi₂Se₃ by over half."], "caution": "Some of these results are doubtful; see the notes after them.", "values": {"sites": {"Mg": {"Vzz_1e21_V_per_m2": 0.6, "asymmetry": 0.97, "isotope": "25Mg", "quadrupole_coupling_size_MHz": 2.88, "highest_NQR_line_MHz": 0.765}, "Ir": {"Vzz_1e21_V_per_m2": 17.2, "asymmetry": 0.0, "Vzz_axis": "along c", "isotope": "191Ir", "quadrupole_coupling_size_MHz": 339, "highest_NQR_line_MHz": 169}, "Pd": {"Vzz_1e21_V_per_m2": null}, "Ga": {"Vzz_1e21_V_per_m2": -7.27, "asymmetry": 0.29, "isotope": "69Ga", "quadrupole_coupling_size_MHz": 30.0, "highest_NQR_line_MHz": 15.2}}}, "structure": {"cell": {"a": 7.292, "c": 3.138}, "sites": [["Mg", "3f", 0.3857, 0, 0], ["Ir", "1a", 0, 0, 0], ["Pd", "2d", "1/3", "2/3", 0.5], ["Ga", "3g", 0.7192, 0, 0.5]], "relaxed_in": "r²SCAN", "starting_structure": "a calculated one from the Alexandria database"}, "ground_state": {"method": "r²SCAN", "program": "dft", "energy_above_hull_meV_per_atom": 46, "magnetic_order": "none"}, "notes_on_the_results": {"notes": ["In 10²¹ V/m², Vzz comes out as +0.21 (asymmetry 0.00) at Pd. That isn't given as a value, since it changes much with the k-points.", "By Löwdin's projections in the DFT code, Ir's d orbitals hold 8.22 electrons, and dxy + dx²−y² − (dxz + dyz)/2 − dz² is +0.23, with z along the axis of Vzz. These counts move charge from anions to cations, so they compare only between sites with like neighbours, and to about 0.03 electron. A positive imbalance makes Vzz more positive, but uneven p orbitals, which aren't counted, often outweigh it.", "The gradient at Ir is less sure than the known error says.", "At Mg and Ga, a coarser mesh of k-points may change the gradient by up to a quarter, or by 0.04 × 10²¹ V/m² where it is small.", "Where the asymmetry is near 1, Vzz's sign and axis say little."]}, "run_times": {"this_property": ["r²SCAN single point with electric field gradients (9 atoms, 3,146 k-points): 72 s on 4 vCPUs (Intel Xeon).", "r²SCAN single point with electric field gradients on a coarser k-mesh as a check (9 atoms, 1,620 k-points): 57 s on 4 vCPUs (Intel Xeon).", "r²SCAN single point (9 atoms, 784 k-points): 32 s on 4 vCPUs (AMD EPYC).", "Together these used 11 vCPU-minutes."]}}